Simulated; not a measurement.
{"formula": "SrCa7Mn6Ti2O20", "space_group": "P1", "property": "magnetic ground state among collinear orders", "method": {"name": "r²SCAN+U (U = 1.7 eV on Mn and 1.4 eV on Ti)", "program": "dft", "known_error": "On oxides and halides with a U in our tests, it told rightly whether a magnet has a net moment or is an antiferromagnet in 158 of 184, missed measured ordered moments by 0.3 μB on average, and gave an order to 10 of 11 that really have none. Its competing phases and elements may have used any of our builds. Put on one zero, their energies agreed within 0.13 meV per atom in nine of ten, but about one magnetic run in fifty ended in another state."}, "notes": ["The moments are spins alone, and a site's is that within a sphere whose radius is about 0.4 of its atom's shortest bond.", "A label such as Mn1 counts that element's sites, in the structure's order.", "The polarisation is averaged over about 0.1 eV."], "caution": "Some of these results are doubtful; see the notes after them.", "values": {"magnetic_order": "ferrimagnetic", "kind_of_order_is_decided_in_this_method": false, "net_moment_μB_per_formula_unit": 16.0, "magnetisation_T": 0.4, "site_moments_μB": {"Mn1": 3.56, "Mn2": 3.68, "Mn3": -3.89, "Mn4": 3.43, "Mn5": 3.27, "Mn6": 3.33, "O1": 0.04, "O5": 0.04, "O8": 0.03, "O16": 0.04}, "spin_polarisation_at_fermi_level_percent": 100, "whole_band_gap_of_the_insulating_spin_eV": 2.1, "list_of_orders": [{"order": "the ground state's order (spins opposed in none of the Mn2–Mn4 pairs at 3.82 Å, none of the Mn1–Mn5 pairs at 3.83 Å, all of the Mn3–Mn6 pairs at 3.87 Å, none of the Mn4–Mn6 pairs at 3.89 Å, all of the Mn3–Mn5 pairs at 3.90 Å and all of the Mn3–Mn6 pairs at 3.92 Å)", "energy_meV_per_magnetic_atom": -8.1}, {"order": "spins opposed in none of the Mn2–Mn4 pairs at 3.82 Å, none of the Mn1–Mn5 pairs at 3.83 Å, none of the Mn3–Mn6 pairs at 3.87 Å, none of the Mn4–Mn6 pairs at 3.89 Å, all of the Mn3–Mn5 pairs at 3.90 Å and none of the Mn3–Mn6 pairs at 3.92 Å", "energy_meV_per_magnetic_atom": -4.2}, {"order": "parallel spins", "energy_meV_per_magnetic_atom": 0}, {"order": "spins opposed in all of the Mn2–Mn4 pairs at 3.82 Å, all of the Mn1–Mn5 pairs at 3.83 Å, all of the Mn3–Mn6 pairs at 3.87 Å, all of the Mn4–Mn6 pairs at 3.89 Å, all of the Mn3–Mn5 pairs at 3.90 Å and all of the Mn3–Mn6 pairs at 3.92 Å", "energy_meV_per_magnetic_atom": 115}]}, "structure": {"cell": {"a": 7.671, "b": 7.75, "c": 7.851, "alpha": 90.64, "beta": 90.05, "gamma": 90.51}, "sites": [["Sr", "1a", 0.0034, 0.0026, -0.007], ["Ca", "1a", 0.4851, 0.4911, 0.0113], ["Ca", "1a", 0.5117, 0.5008, 0.5826], ["Ca", "1a", 0.5114, 0.0191, 0.5803], ["Ca", "1a", 0.5239, -0.0012, 0.0286], ["Ca", "1a", 0.9453, -0.0235, 0.5276], ["Ca", "1a", 0.9531, 0.4857, 0.5819], ["Ca", "1a", 0.9433, 0.4885, 0.0206], ["Mn", "1a", 0.2396, 0.7428, 0.7595], ["Mn", "1a", 0.2439, 0.2457, 0.7565], ["Mn", "1a", 0.7186, 0.7429, 0.2863], ["Mn", "1a", 0.7389, 0.2448, 0.7995], ["Mn", "1a", 0.7406, 0.7478, 0.7832], ["Mn", "1a", 0.7336, 0.2467, 0.2948], ["Ti", "1a", 0.2207, 0.2591, 0.2956], ["Ti", "1a", 0.2261, 0.6963, 0.2711], ["O", "1a", 0.002, 0.2218, 0.3599], ["O", "1a", 0.0107, 0.7799, 0.221], ["O", "1a", 0.2023, 0.991, 0.7149], ["O", "1a", 0.2133, 0.4711, 0.1803], ["O", "1a", 0.2383, 0.6762, 0.4968], ["O", "1a", 0.2763, 0.1071, 0.1341], ["O", "1a", 0.2813, 0.4964, 0.7918], ["O", "1a", 0.346, 0.2603, 0.489], ["O", "1a", 0.4333, 0.7526, 0.1761], ["O", "1a", 0.4904, 0.214, 0.8217], ["O", "1a", 0.4907, 0.7858, 0.7913], ["O", "1a", 0.683, 0.003, 0.3245], ["O", "1a", 0.7155, 0.2854, 0.5402], ["O", "1a", 0.7105, 0.5068, 0.8264], ["O", "1a", 0.7091, 0.4884, 0.2317], ["O", "1a", 0.7596, 0.7068, 0.5327], ["O", "1a", 0.7684, 0.9898, 0.7628], ["O", "1a", 0.7601, 0.2053, 0.0555], ["O", "1a", 0.9912, 0.7123, 0.8239], ["O", "1a", 0.9918, 0.2822, 0.7956]], "relaxed_in": "r²SCAN+U (U = 1.7 eV on Mn and 1.4 eV on Ti)", "starting_structure": "a calculated one from the Materials Project"}, "ground_state": {"method": "r²SCAN+U", "program": "dft", "energy_above_hull_meV_per_atom": 99}, "notes_on_the_results": {"notes": ["By their coarse meshes of k-points, the list's energies can be several meV off.", "Spins are parallel out to 3.81 Å, and opposed in all of the Mn3–Mn6 pairs at 3.85 Å and in none of the Mn1–Mn2 pairs at 3.85 Å. The pairs that O bridges at over 140° are Mn–O–Mn at 3.81 Å (155°) and 3.96 Å (160°), all parallel; Mn–O–Mn at 3.85 Å (151 to 162°), 1/5 opposed; and Mn–O–Mn at 3.90 Å (154 to 162°), 1/3 opposed.", "This is the lowest state found from 48 collinear starts. The list's distances and energies, per Mn, are from rougher runs with fewer k-points, on the structure relaxed from parallel spins. With the two compared states relaxed and with the full k-points, this state lies 13.4 meV per Mn below parallel spins. The list leaves out further states, from +3.0 up.", "The electrons with a U may settle in several states, and this is the lowest that a search found in this cell.", "It is a half-metal, with its gap in the minority spin.", "The crystal comes out as a metal with its U, which suits insulators: a U favours moments, and an order of charges or orbitals that would open a gap can be missed."]}}